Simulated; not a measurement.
{"formula": "TiNiSb", "space_group": "F-43m", "property": "pair of antisites", "of": {"defect": "two of Ni, Sb and Ti on each other's sites", "charge": 0}, "method": {"name": "r²SCAN supercell, relaxed in a fixed cell", "program": "dft", "known_error": "It wasn't checked against measurement; in our tests larger cells changed it by up to 0.52 eV, and may change it by more where the two atoms aren't neighbours or leave their sites."}, "notes": ["The values leave out spin–orbit coupling."], "caution": "Some of these results are doubtful; see the notes after them.", "values": {"energy_to_exchange_two_nearby_atoms_eV": null}, "structure": {"cell": {"a": 5.917}, "sites": [["Ti", "4a", 0, 0, 0], ["Ni", "4c", 0.25, 0.25, 0.25], ["Sb", "4b", 0.5, 0.5, 0.5]], "relaxed_in": "r²SCAN", "starting_structure": "a measured one from the Crystallography Open Database"}, "ground_state": {"method": "r²SCAN", "program": "dft", "energy_above_hull_meV_per_atom": 52, "magnetic_order": "antiferromagnetic"}, "notes_on_the_results": {"notes": ["Those differ slightly, which adds to the error of any difference between the runs, and can by itself fail a check.", "Its energy isn't settled. It changes the moments of atoms over 5.1 Å away by up to 0.4 μB, so the supercell has left the crystal's magnetic state. A pair that lies 1.16 eV above the cheapest fails a check. It changes the moments of atoms over 5.1 Å away by up to 0.6 μB, so the supercell has left the crystal's magnetic state. In a supercell of 48 atoms that repeats every 9.4 Å, the calculation gave 1.42 eV for the exchange of Ni–Ti (2.57 Å). A lone swap's energy in this crystal may be very different, so nothing here counts as a value. A learned potential (PET-OMat) gave DFT its first guess. Ni–Sb (2.56 Å) doesn't count, since on relaxing one of the two atoms goes back to its own site. But the exchange of Ni–Sb (2.56 Å) then leaves another defect, with an atom of Ni 2.8 Å from the nearest Ni site. That takes only about 0.9 eV, on the relaxation's k-points and with no further check, so the crystal may disorder more easily than its swap suggests.", "The remaining notes are on the crystal's structure and ground state.", "Learned potentials relaxed some other structures of this formula and put them higher, and DFT didn't calculate them, so one may still be lower.", "DFT often gives a metal weak moments that the real one lacks, so this one's may not be real."]}, "run_times": {"this_property": ["The learned potential PET-OMat, relaxations of a supercell with an antisite pair, 2 runs (48 atoms): 42 s (4 defect positions) and 68 s (2 defect positions) on 16 vCPUs (AMD EPYC).", "r²SCAN relaxation in a fixed cell, 7 runs (48 atoms, 3×3×3 k-mesh, spin-polarised): from 2.8 min (5 steps) to 20 min (17 steps) on 16 vCPUs (AMD EPYC), summing to 84 min.", "r²SCAN single point, 25 runs: from 52 s (6 atoms, 1,440 k-points, spin-polarised) to 9.5 min (48 atoms, 180 k-points, spin-polarised) on 16 vCPUs (AMD EPYC), summing to 96 min.", "r²SCAN single point (6 atoms, 216 k-points, spin-polarised): 23 s on 4 vCPUs (AMD EPYC).", "r²SCAN relaxation in a fixed cell, with its SCF unconverged, 2 runs (48 atoms, 3×3×3 k-mesh, spin-polarised): 30 min and 2.3 h (4 steps) on 16 vCPUs (AMD EPYC).", "r²SCAN relaxation in a fixed cell, 2 runs (48 atoms, 3×3×3 k-mesh, spin-polarised, 6 steps): 1.9 to 2.0 h each on 32 vCPUs (AMD EPYC).", "Together these used 217 vCPU-hours.", "Its runs, timed or not, include those on the perfect crystal."]}}